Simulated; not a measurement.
{"formula": "SrCaCoF6", "space_group": "P-31c", "property": "orbital make-up of the electronic states", "method": {"name": "r²SCAN+U (U = 2.3 eV on Co), with Löwdin's projections of the states", "program": "our DFT code", "known_error": "In our tests on eleven compounds of Cr to Ni, VASP's U, which acts on other orbitals than our DFT code's, gave the d states 1 to 9 points more of the valence edge, in one made the lowest empty state another band's, and moved the d states' centre up by up to 0.4 eV and the anion's p down by up to 0.6 in the five where those were compared, while another choice of orbitals often changes a share by 10 to 60% of itself."}, "notes": ["Our DFT code projects the states on free atoms' orbitals, made orthogonal by Löwdin's method, and our own script averages over energy, so counts and shares are approximate.", "A shell's centre is the mean energy of the middle 80% of its filled states, over all its element's atoms, and its marks are the means around their 10% and 90% points. Its count includes its share of the bonds, so a formally empty shell has one too.", "What a shell has below the lowest energy that is counted, as in the 2s bands of N, O and F, is left out, so its count can be short.", "Energies are from the valence-band top, and states are counted down to −12 eV. A shell may have gaps between its marks, so its centre is a mean and needn't be a level. Weight in a distant band can pull a mark far out, and the centre too.", "The U lowers the filled states of the shell that it acts on and raises the empty ones, so these figures depend on its size.", "The shares of the highest filled and the lowest empty state are means over any states that are degenerate with them. Those within 0.3 eV can differ, since a flatter band nearby can outweigh that state.", "The rest of the states lies in shells that aren't named, such as most elements' outer s, or in no orbital, as between the atoms. Most metals' empty p shells aren't projected on, so their neighbours' counts and shares take in part of that weight.", "The empty d shells of Sr and Ca are projected on for the shares, and not for the counts.", "The d shells of Sr and Ca are wide enough to take in part of the neighbours' states, so their weight in the filled states can be too high.", "The remaining notes are on the crystal's structure and ground state.", "In our tests on five chlorides and bromides, the gap in r²SCAN with a U was up to 1.5 eV too narrow. We have tested no fluoride, whose gap may be several eV too narrow.", "r²SCAN+U can choose the wrong magnetic order, or give one to a crystal that really has none."], "caution": "The crystal's structure or ground state is in some doubt; see the notes after the results.", "values": {"filled_shells": {"Co 3d": {"electrons_per_atom": 7.1, "centre_eV": -2.06, "lower_mark_eV": -5.0, "upper_mark_eV": 0.0}, "F 2p": {"electrons_per_atom": 5.8, "centre_eV": -3.5, "lower_mark_eV": -4.7, "upper_mark_eV": -2.5}}, "shares_within_0.3_eV_of_the_valence_band_top_percent": {"Co 3d": 88, "F 2p": 12}, "shares_within_0.3_eV_of_the_conduction_band_bottom_percent": {"Co 3d": 96, "F 2p": 3, "the rest": 1}, "shares_of_the_highest_filled_state_percent": {"Co 3d": 87, "F 2p": 13}, "shares_of_the_lowest_empty_state_percent": {"Co 3d": 96, "F 2p": 3, "the rest": 1}, "other_spins_edge_below_the_valence_band_top_eV": 0.89, "other_spins_edge_above_the_conduction_band_bottom_eV": 0.64, "top_and_bottom_have_opposite_spins": false}, "structure": {"cell": {"a": 5.64, "c": 10.157}, "sites": [["Sr", "2b", 0, 0, 0], ["Ca", "2c", "1/3", "2/3", 0.25], ["Co", "2d", "2/3", "1/3", 0.25], ["F", "12i", 0.0261, 0.3641, 0.6397]], "relaxed_in": "r²SCAN+U (U = 2.3 eV on Co)", "starting_structure": "a calculated one from the Alexandria database"}, "ground_state": {"method": "r²SCAN+U", "program": "our DFT code", "energy_above_hull_meV_per_atom": 75, "magnetic_order": "ferromagnetic", "kind_of_order_is_decided_in_this_method": false}, "notes_on_the_results": {"notes": ["The remaining notes are on the crystal's structure and ground state.", "The magnetic order is undecided, since the lowest states are too close to rank with confidence.", "The electrons with a U may settle in several states, and this is the lowest that a search found in this cell."]}, "run_times": {"this_property": ["Our DFT code, r²SCAN+U single point with density of states, 2 runs (18 atoms, 75 k-points, 864-point k-mesh for the density of states, spin-polarised): 33 to 51 s each on 16 vCPUs (AMD EPYC).", "Of these, the runs added for the analysis of the shells (methods run: r²SCAN+U) used 14 vCPU-minutes.", "Of these, the runs added for the analysis of the band edges (methods run: r²SCAN+U) used 8.8 vCPU-minutes.", "A calculation may also rest on runs that weren't added for it."]}}